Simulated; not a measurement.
{"formula": "BiScS3", "space_group": "R3c", "property": "barrier to an ion's migration", "of": {"ion": "Sc", "charge": 3, "mechanism": "vacancy", "path": "the easiest that leads in all three directions"}, "method": {"name": "r²SCAN in a supercell, on paths from nudged elastic bands in the learned potential PET-MAD", "program": "The DFT code, with UPET 0.3.1 and ASE 3.30 for the paths", "known_error": ""}, "notes": ["The barrier is the least energy, above the lowest form of one isolated vacancy, at which the hops that were found join into one network in three directions. The energy to make the vacancy, its binding to other defects, and zero-point motion are left out.", "The supercell has 80 atoms and repeats every 13.7 Å, with the crystal's lattice held. The vacancy is made by removing Sc³⁺, against a uniform background charge, so no polaron goes with it. A real vacancy may take a lower charge than that.", "The potential's own figures and the size corrections come from structures that the learned potential PET-MAD relaxed and DFT didn't. The potential was trained on r²SCAN, and has no notion of charge.", "Each energy has its own size correction, for the strain between the defect and its periodic copies, which the potential finds in a cell of 320 atoms. By a sum over point charges, the charge's interaction with its copies makes the barrier too high by about 1.2 eV divided by the static permittivity, which wasn't calculated.", "The search follows a limited number of forms and hops, and can miss a lower path.", "Fixed settings of the search for hops, unless a run says otherwise: BFGS relaxes the defect's forms to 0.015 eV/Å or for 150 steps, whichever comes first. Each hop is first relaxed halfway along, in up to 5 of the roomiest ways past the atoms in between. Only hops that may bear on a barrier, and a few more, get a band, by one of those ways. Another way gets one only if its middle lies below that band's top, so a lower way can be missed. A band starts with 5 to 9 images between its ends, and has springs of 1 eV/Å² and the improved tangent. FIRE moves it to 0.3 eV/Å or for 25 steps, and then, with its top image climbing and looser limits for the others, to 0.04 eV/Å or for 80 steps. A band that passes a resting place is split there. A top image that hasn't settled is then moved on its own, by BFGS. A hop is given up if its ends relax to other places, if over 0.12 eV/Å is left on its top image, or if an atom jumps over 2.2 Å between images. In a larger cell BFGS relaxes each form and saddle to 0.01 eV/Å or for 110 steps, with a saddle kept from moving along its unstable mode, or along its band if none is found. It counts as lost there if its fastest atom's distance to one of its 4 nearest neighbours changes by over 0.3 Å. Any band still running 120 minutes into the search is stopped, and so is any relaxation at 180 minutes.", "Fixed settings of the denser bands in PET-MAD: up to 12 hops that still have no saddle, and may decide the easiest path or the barrier that was asked for, get such bands from two starts, and keep the lower. Those have 7 to 35 images between their ends, whatever number the run has set, and springs of 5 eV/Å². FIRE moves them whole for up to 250 steps, and only then do their top images climb, by BFGS. They are given up 220 minutes into the search, and in this potential the search's other two limits on time are 180 minutes longer than usual.", "Fixed settings of DFT's correction of a hop: it takes up to 10 quasi-Newton steps, which start from the potential's force constants and move no atom over 0.2 Å. They end once the next is predicted to change the energy by under 0.02 eV, or 0.06 after the last that is allowed, and that change is added. A saddle whose first forces reach 0.15 eV/Å (rms) is also tested by a step off it, if any step is left.", "The values leave out spin–orbit coupling.", "The remaining notes are on the crystal's structure and ground state.", "Without spin–orbit coupling, the gap in r²SCAN of a compound of Pb, Bi or Po can be far wider than the real one, as it is in PbTe and Bi₂Te₃.", "With spin–orbit coupling a gap in r²SCAN is usually too narrow, so it needn't be nearer the real one than the gap without."], "caution": "Some of these results are doubtful; see the notes after them.", "structure": {"cell": {"a": 6.83, "c": 17.834}, "sites": [["Bi", "6a", 0, 0, 0], ["Sc", "6a", 0, 0, 0.1996], ["S", "18b", 0.0614, 0.3481, 0.2727]], "relaxed_in": "r²SCAN", "starting_structure": "a calculated one, made by putting other elements into a structure from the Materials Project or the Crystallography Open Database and relaxing it with the learned potential PET-OMat"}, "values": {"barrier_in_all_three_directions_by_its_own_sites_alone_eV": 2.55, "hops_calculated_in_DFT": [{"between": "two Sc sites", "length_Å": 4.94, "direction": "along ⟨2 −2 1⟩", "saddle_above_the_lowest_form_eV": 2.55}], "neighbours_of_the_moving_ion": {"at_the_limiting_saddle": "3 S at 2.36 to 2.40 Å, 1 more S at 3.07 Å and 2 Bi at 3.35 to 3.42 Å", "nearest_other_atom_there": "S at 3.46 Å", "nearest_S_there_had_they_not_moved": "1.67 to 2.51 Å", "nearest_S_when_it_is_on_its_lattice_site": "6 at 2.56 to 2.63 Å"}, "size_correction_in_the_barrier_eV": 0.0, "by_the_learned_potential_alone": {"barrier_in_all_three_directions_by_its_own_sites_alone_eV": 2.56, "energies_along_the_limiting_hop_without_size_correction_eV": [0.0, 0.09, 0.43, 1.07, 1.36, 1.97, 2.14, 2.56, 1.27, 0.19, 0.0], "limiting_hop_bows_by_Å": 1.0}}, "ground_state": {"method": "r²SCAN", "program": "dft", "energy_above_hull_meV_per_atom": 38, "magnetic_order": "none"}, "notes_on_the_results": {"notes": ["Only hops between Sc's own sites were tried, and the limiting one is 4.94 Å long, while Bi has like sites 3.56 Å from them. A path by way of those is probably lower, so this needn't be Sc's real barrier. In three zinc-blende alloys, an ion's barrier by such long hops was 1.7 to 2.3 times that by short ones, at a composition where it had most of the sites.", "On the potential's vacancy and saddle, r²SCAN found forces of 0.07 eV/Å (rms). Relaxing them in r²SCAN moved atoms by up to 0.07 Å. That took 1 step for the vacancy and 1 step for the saddle.", "Of 3 candidate hops, the potential has a finished band for each. With no correction for the cell's size, it has the limiting hop's top at 2.56 eV. The lowest hops that this calculation left to the potential are one of 6.83 Å along a, with its top at 2.47 eV; one of 7.13 Å along ⟨−1 1 1⟩, at 3.17 eV.", "The easiest path, which crosses the crystal in the ab plane, takes 2.43 eV, by a calculation that rests partly on structures which only the potential relaxed. The 2.43 eV is by Sc's own sites alone, and a path by way of Bi's is probably lower.", "In the supercell the potential has 2.47 eV for the saddle that limits its own easiest path, and on the same structures, with no atom moved, a second potential, PET-OMat, has 2.43 eV."]}, "run_times": {"this_property": ["The learned potential PET-MAD, relaxations and nudged elastic bands for a vacancy's hops, then single points of the smaller cell in PET-OMat (79 atoms, at least 3 paths, minima and saddles relaxed again with 319 atoms): 2.5 h on 16 vCPUs (AMD EPYC).", "The learned potential PET-MAD, finite-difference Hessian to precondition DFT's steps, 2 runs (79 atoms): 51 to 63 s each on 4 vCPUs.", "r²SCAN single point, 4 runs (79 atoms, 1 k-point, charged cell): 26 to 44 s each on 4 vCPUs (AMD EPYC), summing to 2.2 min.", "Together these used 41 vCPU-hours."]}}